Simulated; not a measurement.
{"material": "amorphous C₃₉Si₃₁N₃₀ at 3.157 g/cm³", "nominal_atomic_percent": {"C": 39.0, "N": 30.0, "Si": 31.0}, "how_its_cells_were_made": "Learned potentials (NEPs) cooled 6 melts of about 100 atoms (starting temperature 4200 to 5100 K) at 9.2 to 11 K/ps, at the stated density. Of several coolings of each, the amorphous one of lowest energy was annealed by the learned potential PET-MAD. The amorphous ones were 6 from NEP89. VASP, in r²SCAN+rVV10 without spin, then relaxed each glass's atoms at 0 K. Springs hindered gas molecules from forming while it was hot. The density is an input. So fast a quench leaves far more dangling bonds than a real film has, and the composition may really crystallise or unmix.", "cells": 6, "density": {"method": "It's an input.", "g_per_cm3": 3.16}, "pressure": {"method": "The static pressure at that density, in r²SCAN+rVV10 by our DFT code.", "known_error": "It was within 1.5 GPa of VASP's in 19 films. It depends on the quench, and isn't a prediction of a deposited film's stress.", "gpa": 9.3}, "thermal_conductivity": {"method": "Calculated by the harmonic theory of Allen and Feldman, in r²SCAN+rVV10 without spin, by our plane-wave PAW DFT code. That relaxed each cell's atoms again at its volume, to 0.003 eV/Å, and found its force constants by perturbation theory, at 500 eV and the k-point (¼, ¼, ¼). They were interpolated to 4×4×4 wavevectors, with the long-ranged forces of the Born charges. Those forces are left out in cells 1, 2, 3, 4 and 6, and the levels there are smeared by 0.05 eV. A mode's diffusivity sums its couplings to the others by the heat flux, and we gave that sum's delta function a Gaussian's standard deviation of 2.1 to 2.2 meV, which is four spacings of the lower half of the modes. The modes have Bose–Einstein statistics, and the structure is frozen at every temperature. Anharmonicity, the long free paths of sound waves, any electrons' heat and a film's interfaces are left out.", "known_error": "It failed its check, and can read far too low. For 17 films of silicon nitride, silicon and carbon at room temperature, it gave a median 0.7 of the measured value, and 0.4 to 1.0 for eight in ten. It told them apart no better than one constant does. Hydrogenated silicon came out at a third of the measured value, and a bulk diamond-like carbon at under a tenth. Three carbon films read 0.8 to 1.5 at room temperature, and 0.4 to 0.9 at 100 K.", "numerical_tests": "In tests on ten networks' cells, more k-points moved the value at 300 K by 1% or less, and the Born charges' forces by up to 3%. Twice the atoms raised silicon's by 11%. VASP's force constants, with our own sum, agreed within about 1% in one cell.", "cautions": ["Some of these results are doubtful; see the notes after them."], "at_300_k_w_per_m_k": 1.49, "its_standard_error_over_the_cells": 0.02, "by_cell_at_300_k_w_per_m_k": {"1": 1.48, "2": 1.53, "3": 1.44, "4": 1.52, "5": 1.45, "6": 1.53}, "thermal_diffusivity_at_300_k_mm2_per_s": 0.683, "by_temperature_w_per_m_k": {"100 K": 0.506, "150 K": 0.854, "200 K": 1.13, "250 K": 1.34, "300 K": 1.49, "400 K": 1.7, "500 K": 1.82, "600 K": 1.9}, "notes_on_the_results": {"cautions": ["In cells 1, 5 and 6, halving or doubling the Gaussian changes the value at 300 K by 11 to 12%.", "In every cell, halving or doubling the Gaussian changes the value at 100 K by 19 to 28%.", "Cell 4: Its response to a field was very uneven, or off by over 10% by the program's estimate, so it was run again without the field."]}}, "minimum_thermal_conductivity": {"method": "Cahill and Pohl's formula, for comparison, with the speeds of sound from Voigt's averages of VASP's r²SCAN+rVV10 elastic constants. For those a learned potential proposed how the ions follow a strain.", "known_error": "For 17 films, the value at 300 K was a median 0.75 of the measured one, and 0.55 to 1.5 for eight in ten. It told them apart no better than one constant does.", "longitudinal_and_transverse_speeds_km_per_s": [11.4, 6.41], "at_300_k_w_per_m_k": 1.7, "at_high_temperature_w_per_m_k": 3.1}, "thermodynamics": {"method": "Our harmonic sums over the same r²SCAN+rVV10 modes of our DFT code, at constant volume.", "known_error": "They weren't checked against measurements. They leave out anharmonicity, expansion, the glass transition and the configurational entropy.", "heat_capacity_j_per_g_k": {"100 K": 0.136, "150 K": 0.285, "200 K": 0.434, "250 K": 0.571, "300 K": 0.692, "400 K": 0.884, "500 K": 1.02, "600 K": 1.11}, "vibrational_entropy_at_300_k_j_per_k_and_mole_of_atoms": 8.21, "zero_point_energy_mev_per_atom": 128.0}, "vibrations": {"method": "Our sums over the same harmonic r²SCAN+rVV10 modes and Allen–Feldman diffusivities of our DFT code, with the cells pooled. A participation ratio is 1 where all atoms share a mode's energy equally.", "known_error": "They weren't checked against measurements. In four cells of various glasses, VASP's wavenumbers agreed within about 5 cm⁻¹ (root mean square). So small a cell describes the lowest band poorly, and overstates a localised mode's participation ratio.", "columns": ["per cent of the modes", "their mean diffusivity in mm²/s", "per cent of the conductivity at 300 K", "their mean participation ratio at Γ", "per cent of the infrared intensity at Γ, by the Born charges of cell 5"], "by_wavenumber_per_cm": {"0 to 100": [0.4, 5.057, 6.5, null, 0.0], "100 to 200": [4.1, 1.464, 17.1, 0.4, 0.6], "200 to 300": [9.4, 0.894, 22.4, 0.45, 2.0], "300 to 400": [11.7, 0.765, 21.3, 0.44, 4.4], "400 to 500": [10.9, 0.621, 14.0, 0.45, 8.3], "500 to 600": [8.9, 0.524, 8.1, 0.44, 6.4], "600 to 700": [9.3, 0.422, 5.6, 0.42, 9.4], "700 to 800": [7.8, 0.22, 2.0, 0.28, 6.9], "800 to 900": [8.6, 0.176, 1.3, 0.23, 20.1], "900 to 1000": [9.5, 0.143, 0.9, 0.21, 18.6], "1000 to 1100": [7.4, 0.126, 0.5, 0.17, 10.1], "1100 to 1200": [4.1, 0.085, 0.1, 0.11, 4.3], "1200 to 1300": [2.3, 0.038, 0.0, 0.09, 1.7], "1300 to 1400": [1.7, 0.033, 0.0, 0.08, 1.6], "1400 to 1500": [1.5, 0.022, 0.0, 0.06, 2.3], "1500 to 1600": [1.5, 0.015, 0.0, 0.04, 3.2], "1600 to 1700": [0.6, 0.007, 0.0, 0.03, 0.1], "1700 to 1800": [0.1, 0.0, 0.0, 0.02, 0.0], "1900 to 2000": [0.1, 0.0, 0.0, 0.02, 0.0]}}, "run_times": ["r²SCAN+rVV10 relaxation, perturbation theory and Allen–Feldman sums in our DFT code, 5 runs (100 atoms): 375 to 440 s each on 16 vCPUs (AMD EPYC).", "r²SCAN+rVV10 relaxation, perturbation theory with a field and Allen–Feldman sums in our DFT code, 2 runs (100 atoms): 556 to 577 s each on 16 vCPUs (AMD EPYC)."]}